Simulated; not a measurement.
{"fragment": "SiN(C(CH3)(NCH(CH3)2))(CH(CH3)2)", "formula": "SiC8H17N2", "face": "NiSi(111)", "about": "Part of a network of reactions for the thermal atomic layer deposition of NiSi on itself. The slab was cut from the crystal at rev-vdW-DF2's lattice (a = 5.156, b = 3.364, c = 5.600 Å), and is 8.2 Å thick, with its lowest 57% of atoms held and Ni and Si outermost. In rev-vdW-DF2 it had the lowest surface energy, by only 1 to 3%, of 39 endings of 9 low-index faces that aren't polar, each in its smallest cell, at chemical potentials midway between those of the film's equilibria with its two neighbouring solids. In rev-vdW-DF2's tests of this slab with Cl, CO and an adatom, a finer k-mesh than the energies' moved an energy of adsorption by up to 0.01 eV (0.8%), a wider cell (where the site was the same) by 0.009 eV (0.7%), and more held layers by 0.03 eV (2.3%), where the percentages are of those energies' mean size.", "method": "Plane-wave PAW DFT. rev-vdW-DF2 made the structures and vibrations, from starts that learned potentials proposed, and r²SCAN+rVV10, optB88-vdW and RPBE are single points on those structures. optB88-vdW is close kin to rev-vdW-DF2, so their agreement shows little, and RPBE has no dispersion, so it binds large fragments too weakly. A star marks what is adsorbed. Each fragment is alone in its cell on a clean face, where a film that grows is crowded and rough. Energies are electronic, with no zero-point energy unless they say so. The slab is Ni56Si64, with its lowest 68 atoms held, in a cell of 1.54 nm² by 25 Å, with a dipole correction. Its k-mesh is 2×2 shifted for structures and 3×3 shifted for energies, which are extrapolated from a Gaussian smearing of 0.2 eV. Each energy had a search for lower electronic states. rev-vdW-DF2's also tested for a magnet, and the other methods have spin only where it found one. Free molecules and solids were relaxed in rev-vdW-DF2 too, in cells and meshes of their own, and each method has one cutoff for them and the slab. Atoms count as bonded within 1.22 times the sum of their covalent radii plus 0.1 Å, and hollows of different stacking aren't told apart. Wavenumbers are with the slab held still, so by the reduced mass the stretch of a bond to one of its atoms is too low, by up to about half where that atom is much the lighter.", "search": "The learned potential PET-MAD relaxed 112 starts, which were made by docking it at random sites. It then tried 96 changes to the lowest. Another learned potential relaxed 144 more starts. DFT relaxed 4 of the proposed structures.", "known_errors": ["Against 9 binding energies of H, O and small molecules on Ru, Rh and Ir, derived from measurements, the mean absolute error was 0.33 eV (29% of the mean size) in rev-vdW-DF2, 0.49 (43%) in r²SCAN+rVV10, 0.33 (29%) in optB88-vdW and 0.29 (25%) in RPBE. In rev-vdW-DF2, all of them were too strong. RPBE's error is mostly that of NH₃ and two alkanes, which it binds too weakly or not at all. In rev-vdW-DF2, 7 differences between them of over 0.2 eV (0.61 on average) were 25% off, and 100% had the right sign. So rev-vdW-DF2 missed our pass mark (0.2 eV and 25%, with differences under 50% off and 85% right in sign). Trends between faces are barely tested. No measured case had a halogen, a precursor or a large ligand, or was on Mo or a compound.", "A random 75 early fragments were searched again, about three times as hard and from another seed. In rev-vdW-DF2 that found a state over 0.1 eV lower (3% of a mean formation energy) in 6 of them, by at most 0.8 eV. The larger ones among them had had about 50 to 65 starts on PET-MAD, where later ones have 112."], "first_starts_that_became_something_else_on_PET-MAD": {"[CH3][CH]([CH3])[N]1[Si]2[N]([CH]([CH3])[CH3])[C]12[CH3]*": 19, "iPr-amd* + Si*": 5, "cyclo[C(CH3)N(CH(CH3)2)SiN(CH(CH3)2)]*": 2, "SiHN(C(CH3)(NC(CH3)2))(CH(CH3)2)*": 1, "others": 1}, "formation_energy_eV": {"reaction": "8 CH4(g) + 2 NH3(g) + SiH4(g) → SiN(C(CH3)(NCH(CH3)2))(CH(CH3)2)* + 12.5 H2(g)", "rev-vdW-DF2": 4.16, "r²SCAN+rVV10": 4.76, "optB88-vdW": 4.17, "RPBE": 7.55, "range": "3.39 eV, 66% of their mean size (0.60 eV without RPBE)", "signs": "agree"}, "in_rev-vdW-DF2": {"bonded": "N to 1 Si; Si to 3 Ni and 3 Si", "bonds_to_the_slab_Å": {"N6–Si(s)": [1.87], "Si18–Si(s)": [2.34, 2.36, 2.59], "Si18–Ni(s)": [2.35, 2.41, 2.78]}, "own_bonds_Å": {"C1–C5": 1.5, "C5–N6": 1.34, "N6–C7": 1.5, "C7–C9": 1.53, "C7–C13": 1.53, "C5–N17": 1.34, "N17–Si18": 1.83, "N17–C19": 1.5, "C19–C21": 1.53, "C19–C25": 1.53}, "bader_charge_e": -0.3, "bader_charges_e": {"C1": 0.03, "C5": 1.02, "N6": -1.37, "C7": 0.3, "C9": 0.02, "C13": 0.02, "N17": -1.4, "Si18": 0.56, "C19": 0.3, "C21": 0.02, "C25": 0.02}, "work_function_eV": {"clean": 4.92, "with_it": 3.66}, "d_band_centre_of_the_bonded_atoms_when_clean_eV": -2.14, "largest_move_of_a_slab_atom_Å": 0.4, "poses_and_their_eV_above_it_on_the_structures_mesh": [["N to 1 Si; Si to 3 Ni and 3 Si", 0.0], ["N to 1 Si; Si to 3 Ni and 3 Si", 0.02], ["N to 1 Si; Si to 2 Ni and 3 Si", 0.15]], "structure_Å": "C1 0.00 0.00 4.14; H2 1.07 0.23 4.22; H3 -0.55 0.77 4.68; H4 -0.18 -0.96 4.63; C5 -0.39 -0.04 2.69; N6 -0.23 -1.17 1.98; C7 0.17 -2.47 2.61; H8 0.28 -3.14 1.74; C9 1.55 -2.48 3.27; H10 1.56 -2.11 4.31; H11 1.92 -3.52 3.29; H12 2.27 -1.89 2.68; C13 -0.96 -3.11 3.42; H14 -0.67 -4.14 3.68; H15 -1.88 -3.15 2.82; H16 -1.19 -2.58 4.36; N17 -0.86 1.07 2.10; Si18 -1.38 1.08 0.34; C19 -1.06 2.38 2.79; H20 -1.34 3.05 1.96; C21 0.22 2.99 3.38; H22 1.07 2.83 2.70; H23 0.07 4.08 3.47; H24 0.48 2.61 4.38; C25 -2.28 2.39 3.71; H26 -2.15 1.81 4.64; H27 -2.50 3.43 3.99; H28 -3.16 2.00 3.18; Si(s) -0.33 -1.28 0.12; Ni(s) -1.99 -0.81 -1.60; Ni(s) 0.25 0.63 -1.29; Si(s) -0.36 2.89 -0.77; Si(s) -3.57 0.45 -0.16; Ni(s) -2.84 2.90 -0.26"}, "run_times": ["a search for a fragment's poses with the learned potential PET-MAD (148 atoms): 2,336 s on 16 vCPUs (Intel Xeon).", "relaxations with a learned potential, and not DFT (148 atoms): 30 s on one shared H100.", "rev-vdW-DF2 relaxation of a slab, 5 runs (120 to 148 atoms): 55 to 948 s each on 16 vCPUs (AMD EPYC, Intel Xeon).", "rev-vdW-DF2 single point on a slab, with a search for lower electronic states, 3 runs (120 to 148 atoms): 33 to 704 s each on 16 vCPUs (AMD EPYC, Intel Xeon).", "r²SCAN+rVV10 single point on a slab, with a search for lower electronic states, 2 runs (120 to 148 atoms): 307 to 370 s each on 16 vCPUs (AMD EPYC).", "optB88-vdW single point on a slab, with a search for lower electronic states, 2 runs (120 to 148 atoms): 115 to 135 s each on 16 vCPUs (AMD EPYC, Intel Xeon).", "RPBE single point on a slab, with a search for lower electronic states, 2 runs (120 to 148 atoms): 73 to 198 s each on 16 vCPUs (AMD EPYC, Intel Xeon).", "rev-vdW-DF2 force constants of an adsorbate by finite differences in the DFT code, 5 runs (148 atoms): 1,028 to 4,280 s each on 16 vCPUs (AMD EPYC, Intel Xeon)."]}